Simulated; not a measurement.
{"formula": "Mg3Se2S", "space_group": "Cc", "property": "point defect", "of": {"defect": "Li on Mg's site", "site": ["Mg", "4a", 0.0176, 0.4162, 0.0138]}, "method": {"name": "r²SCAN+rVV10 supercell at one k-point, searched from several starting structures in PBEsol, corrected for its size, and set against HSE06's band edges", "program": "VASP 6.6.1, with our DFT code for the band edges and the permittivity, and pydefect 0.10.1 for the correction", "known_error": "Twenty-four acceptors' levels were 0.26 eV from measured ones on average, and mostly too deep, and localised holes were up to 0.8 eV too deep; formation energies were 0.5 eV off for Schottky and Frenkel pairs, nearly all in halides, and a like calculation of neutral oxygen vacancies was 0.8 eV off."}, "notes": ["The remaining notes are on the crystal's structure and ground state.", "The gap in r²SCAN+rVV10 is typically 20 to 30% too narrow, by our tests."], "caution": "Some of these results are doubtful; see the notes after them.", "structure": {"cell": {"a": 7.143, "b": 12.379, "c": 7.138, "beta": 109.4}, "sites": [["Mg", "4a", 0, 0.0774, 0], ["Mg", "4a", 0.0032, 0.2436, 0.5133], ["Mg", "4a", 0.0176, 0.4162, 0.0138], ["Se", "4a", 0.3811, 0.0839, 0.1337], ["Se", "4a", 0.3824, 0.2525, 0.6336], ["S", "4a", 0.3818, 0.4186, 0.1342]], "relaxed_in": "r²SCAN+rVV10", "starting_structure": "a calculated one from the Alexandria database"}, "values": {"host_band_gap_eV": 3.85, "stable_charges": [0, -1], "further_charges_may_be_stable": true, "transition_levels": [{"charges": "0/-1", "above_valence_band_eV": 1.33, "below_conduction_band_eV": 2.52, "kind": "hole localised at the defect"}], "formation_energy_with_fermi_level_at_valence_band_top_eV": {"0": 0.95, "-1": 2.28}, "formation_energy_with_fermi_level_in_mid_gap_eV": 0.35, "growth_for_these_energies": {"favours_the_defect": "most", "chemical_potentials_from_elements_at_0_K_eV": {"Li": -2.1, "Mg": -2.88}, "in_equilibrium_with": ["the phases into which the crystal would decompose, in its place", "solid MgSe from the Materials Project", "solid Li₂Se from the Materials Project", "solid MgSe₂ from the Materials Project"]}, "unpaired_electrons": {"0": 1, "-1": 0}, "capture_of_a_carrier": {"charge_before": 0, "captures": "electron", "zero_phonon_line_eV": 2.52, "relaxation_energy_eV": 0.68, "mean_phonon_energy_meV": 30, "huang_rhys_factor": 22.6, "classical_barrier_to_nonradiative_capture_eV": 1.25, "emission_peak_if_radiative_eV": 1.84, "emission_width_at_300_K_eV": 0.47}}, "ground_state": {"method": "r²SCAN+rVV10", "program": "our DFT code", "energy_above_hull_meV_per_atom": 39, "magnetic_order": "none"}, "notes_on_the_results": {"notes": ["Charges from +3 to −1 were calculated, in a supercell of 48 atoms whose images lie 10.9 Å apart. There, at one mean-value k-point, away from Γ, VASP relaxed 19 defect structures with PBEsol, and then, with r²SCAN+rVV10, the best at each charge that the defect held. A relaxation stops, often at its first step in the second functional, once it is predicted to gain under 4 meV more in the first or 8 meV in the second, and that gain is counted. One that runs out of steps may have up to 50 meV left. The size correction (after Kumagai and Oba) uses a static permittivity of 6.5. Of three sites it is on the one that is lowest at a charge of −1, by 0.00 and 0.01 eV in PBEsol. Its other charges were started only there, and on another site its levels may differ.", "Aligned by the mean electrostatic potential, HSE06's valence-band top lies 0.36 eV below r²SCAN+rVV10's, and its conduction-band bottom 0.03 eV above r²SCAN+rVV10's, whose gap is 3.46 eV with the supercell's settings. Unless it is said below, a deep level stays put while those edges move, so its depth changes by that edge's shift.", "At the level (0/−1) the hole is localised on a single Se (one with 1 Li and 3 Mg neighbours). Its energy is taken from the orbital that it empties, in the distorted cell with that orbital filled, since r²SCAN would spread it out, and moves with the valence-band top from r²SCAN to HSE06. It isn't known whether the defect can turn positive, since no starting structure put a second hole into the first one's distortion.", "At a charge of −1, it has 1 S at 2.42 Å and 3 Se at 2.51 to 2.54 Å, where Mg had 1 S at 2.45 Å and 3 Se at 2.56 Å. At a charge of 0 the defect has the localised hole. 72% of its orbital is on one Se, with 6% on another Se nearby. The first Se's 3 bonds to Mg, of 2.53 Å, lengthen by 0.09 Å, and its bond to Li, of 2.53 Å, lengthens by 0.53 Å. The Se moves 0.36 Å relative to those neighbours.", "These energies put the crystal 39 meV per atom above its competing phases of other formulas, so it is taken as level with them, which narrows the chemical potentials' range or fixes them.", "At a charge of 0 the defect can capture an electron from the conduction-band bottom, which frees 2.52 eV. The atoms then move, by 3.6 amu^½ Å in mass-weighted distance, and give 0.68 eV to phonons, so the emission peaks at 1.84 eV. Of that relaxation, 0.17 eV is the correction for the cell's size, mostly for the ions' polarisation beyond it. The motion and its forces are only those within the cell. By the forces that set off that motion, the phonons' mean energy is 30 meV, and so the Huang–Rhys factor is 23. That makes the band 0.34 eV wide at half its height in the cold, and 0.47 eV at 300 K. The two states' parabolas cross 1.3 eV up, which is the classical barrier to capture without light. Any error in HSE06's gap passes into these energies. Stiff modes rule the phonons' mean energy, so the Huang–Rhys factor is a lower bound. In our tests in GaN, this method's emission peaks were 0.15 to 0.9 eV too low.", "By this method a hole also traps itself in the perfect crystal, by perhaps 0.17 eV, so no more than the rest of its depth binds it to the defect.", "With the Fermi level at the valence-band top, the formation energy is 2.00 eV at a charge of +1. By these runs that charge is never stable, and in a larger cell the defect may not keep it.", "With the Fermi level less than 1.57 eV below the conduction-band bottom its energy is below zero, so it would form until it had pushed the Fermi level back.", "Only the nearest neighbours are listed, so longer bonds may be left out. HSE06 often makes so wide a gap too narrow, by a few tenths of an eV or, in the widest, by over 2 eV, so levels may lie further from one edge or both than is given, and one just inside the true gap may be missed. The edges' error also passes into the formation energies of charged states, and of those with a shallow or localised carrier."]}, "run_times": {"this_property": ["Our DFT code, r²SCAN single point (12 atoms, 36 k-points): 11 s on 4 vCPUs (Intel Xeon Platinum 8488C).", "Our DFT code, r²SCAN single point (12 atoms, 135 k-points): 3 s on one H100 GPU.", "Our DFT code, r²SCAN single point with band energies, 3 runs (12 atoms): from 11 s (36 k-points, bands at 13 k-points) to 34 s (36 k-points, bands at 78 k-points) on 4 vCPUs, summing to 62 s.", "Our DFT code, HSE06 single point with band energies (12 atoms, 3×3×3 k-mesh, bands at 3 k-points): 65 s on 16 vCPUs (AMD EPYC).", "Our DFT code, r²SCAN DFPT Γ-point phonons, permittivity and Born charges with their ground state (12 atoms, 36 k-points, further k-points of its own for the field's response): 52 s on 16 vCPUs (AMD EPYC).", "pydefect, finite-size charge corrections, 28 runs: 2 to 4 s each on 4 vCPUs, summing to 69 s.", "Its runs, timed or not, include those on the perfect crystal, and any on an element, but not those behind its hull of competing phases."]}}